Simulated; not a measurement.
{"formula": "NbPtAu", "space_group": "Cmcm", "property": "relaxed structure and formation energy", "method": {"name": "r²SCAN", "program": "dft", "known_error": "On alloys and other crystals with few anions or none in our tests, it missed measured formation enthalpies by 0.05 eV per atom and volumes by 1.5% on average. Its competing phases and elements may have used one too. Put on one zero, their energies agreed within 0.13 meV per atom in nine of ten, but about one magnetic run in fifty ended in another state."}, "notes": ["A learned potential took the relaxation's first steps, and DFT finished it. No distortion of lower symmetry was looked for, except any that an order of spins or orbitals brings, so the crystal may be unstable against one.", "The values with spin–orbit coupling rest on a further run, with no atom moved. All the others leave it out.", "The hull is built from a list of measured and predicted phases of these elements, in the same method. Most of those were relaxed by a learned potential and then loosely by DFT, which in a few left the potential's cell as it was.", "In our tests the cohesive energies of 22 transition metals missed by 0.4 eV per atom on average, and a compound carries its elements' errors in proportion.", "The states at the Fermi level are averaged over about 0.1 eV.", "The formation energy is relative to bcc Nb, fcc Pt and fcc Au."], "caution": "Some of these results are doubtful; see the notes after them.", "structure": {"cell": {"a": 2.815, "b": 15.056, "c": 4.667}, "sites": [["Nb", "4c", 0, 0.107, 0.25], ["Pt", "4c", 0, 0.4482, 0.25], ["Au", "4c", 0, 0.7799, 0.25]], "relaxed_in": "r²SCAN", "before_relaxation": {"source": "a guess, made by putting other elements into another crystal's structure, and relaxing or resizing it with learned potentials", "space_group": "Cmcm", "cell": {"a": 2.854, "b": 14.898, "c": 4.672}, "sites": [["Nb", "4c", 0, 0.106, 0.25], ["Pt", "4c", 0, 0.4469, 0.25], ["Au", "4c", 0, 0.7785, 0.25]]}}, "values": {"formation_energy_eV_per_atom": -0.47, "energy_above_hull_meV_per_atom": 15, "cohesive_energy_eV_per_atom": 5.65, "band_gap_eV": 0.0, "states_at_fermi_level_per_eV_per_atom": 0.6, "unenhanced_sommerfeld_coefficient_mJ_per_K2_per_mol_of_atoms": 1.41, "density_g_per_cm3": 16.29, "volume_Å3_per_atom": 16.48, "magnetic_order": "none", "formation_energy_with_spin_orbit_eV_per_atom": -0.479, "band_gap_with_spin_orbit_eV": 0.0, "states_at_fermi_level_with_spin_orbit_per_eV_per_atom": 0.58, "dimensions_of_bonding": 3, "is_polar": false, "nearest_neighbours_Å": {"Nb–Pt": 2.77, "Au–Au": 2.81}, "neighbours": {"Nb": "6 Pt (2 at 2.77 and 4 at 2.85 Å), 2 Nb at 2.81 Å and 4 Au (2 at 2.89 and 2 at 2.96 Å) [anticuboctahedron]", "Pt": "6 Nb (2 at 2.77 and 4 at 2.85 Å), 4 Pt at 2.81 Å and 2 Au at 2.90 Å [anticuboctahedron]", "Au": "6 Au (2 at 2.81 and 4 at 2.87 Å), 4 Nb (2 at 2.89 and 2 at 2.96 Å) and 2 Pt at 2.90 Å [anticuboctahedron]"}, "lowest_mixture_of_other_formulas": [{"formula": "Nb8Pt9Au7", "space_group": "Pm", "share_of_atoms": 0.889, "formation_energy_eV_per_atom": -0.523, "structure_is_from": "our own calculations"}, {"formula": "NbAu2", "space_group": "P6/mmm", "share_of_atoms": 0.111, "formation_energy_eV_per_atom": -0.168, "structure_is_from": "the Materials Project"}], "energy_above_that_mixture_meV_per_atom": 14}, "notes_on_the_results": {"notes": ["The crystal lies 15 meV per atom above another structure of this formula, one from our own calculations in space group C2/m. That structure has a formation energy of −0.485 eV per atom and 16.5 Å³ per atom, and is listed with 6 atoms in its primitive cell. On its own mesh of k-points, that structure's gap is zero in r²SCAN.", "The relaxed crystal is itself among the listed phases, one built by analogy with a form of NbPdPt.", "No lower state came from starting with parallel or opposed spins."]}, "run_times": {"relaxation_and_ground_state": ["The learned potential PET-MAD, first guess at the structure, which DFT may not use (6 atoms): 12 s on 4 vCPUs (AMD EPYC).", "r²SCAN single point, 9 runs (6 atoms): from 10 s (400 k-points, light settings) to 30 s (360 k-points, spin-polarised, light settings) on 4 vCPUs (AMD EPYC), summing to 2.3 min.", "r²SCAN single point, 4 runs (12 atoms, spin-polarised, light settings): from 12 s (180 k-points) to 20 s (240 k-points) on 16 vCPUs, summing to 63 s.", "r²SCAN relaxation (6 atoms, 360 k-points, 6 steps): 17 s on 4 vCPUs (AMD EPYC).", "r²SCAN relaxation (6 atoms, 972 k-points, 4 steps): 14 s on 16 vCPUs (AMD EPYC).", "r²SCAN single point with band energies (6 atoms, 450 k-points, bands at 375 k-points): 8 s on 16 vCPUs (AMD EPYC).", "r²SCAN single point with density of states (6 atoms, 200 k-points, 1,600-point k-mesh for the density of states): 21 s on 4 vCPUs (AMD EPYC).", "r²SCAN+SOC single point with density of states (6 atoms, 200 k-points, 1,600-point k-mesh for the density of states): 21 s on 16 vCPUs (AMD EPYC).", "Together these used 41 vCPU-minutes."]}}